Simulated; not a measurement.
{"formula": "Na2NpGeTe4", "space_group": "P2/m", "property": "refractive index and optical absorption", "method": {"name": "r²SCAN+rVV10 by independent particles, moved to HSE06's gap, without excitons, local fields, phonons or spin–orbit coupling", "program": "dft", "known_error": "We have no test on magnets, and in our tests on 54 other crystals with direct gaps over 1.2 eV, it missed the refractive index measured below the gap by 3% on average."}, "notes": ["In a magnet one shift for all transitions is crude, and those within an ion's own shell, which colour many such crystals, are missing. With Np, spin–orbit coupling could lower the edge by anything from almost nothing to about 1.2 eV, and no value from this spectrum is corrected for that. If p, d or f levels of Np and Te form a band edge, spin–orbit coupling mixes them, which can brighten a weak or forbidden transition, though not one that parity forbids. r²SCAN+rVV10 misplaces the f levels of Np, so the transitions from or to them are unreliable.", "Spin–orbit coupling, which is left out, splits a partly filled f shell, and may change the gap and this spectrum markedly.", "The onsets share the error of HSE06's gap. We have no test on such magnets, and in our tests on four magnetic dioxides of actinides HSE06 missed the measured gap by 0.3 eV on average.", "The remaining notes are on the crystal's structure and ground state.", "A partly filled 5f shell has several states in r²SCAN, and a calculation can end in one that is up to 0.1 eV per atom above the lowest, with another gap and another ranking of the magnetic orders.", "The ground state's moments on neptunium are the spins alone, without the orbital moments that spin–orbit coupling brings. The real moments on neptunium, and their order, may be quite different, or they may vanish.", "r²SCAN+rVV10 can choose the wrong magnetic order, or give one to a crystal that really has none."], "caution": "Some of these results are doubtful; see the notes after them.", "values": {"refractive_index_at_long_wavelengths": 3.24, "electronic_permittivity": 10.5, "refractive_index_at_589_nm": 3.6, "refractive_index_at_589_nm_by_polarisation": {"nearly perpendicular to the ab plane": 3.14, "at 4° from a": 3.71, "along b": 3.92}, "birefringence_at_long_wavelengths": 0.588, "birefringence_at_589_nm": 0.776, "abbe_number": null, "onset_of_direct_absorption_at_1_per_μm_eV": 0.87, "onset_above_band_gap_eV": 0.15, "onset_of_direct_absorption_at_10_per_μm_eV": 2.11, "direct_absorption_at_589_nm_per_μm": 9.9, "efficiency_of_an_ideal_solar_cell_0.5_μm_thick_by_direct_absorption_percent": 21.0}, "structure": {"cell": {"a": 7.641, "b": 4.391, "c": 7.681, "beta": 108.69}, "sites": [["Na", "1a", 0, 0, 0], ["Na", "1e", 0.5, 0.5, 0], ["Np", "1f", 0, 0.5, 0.5], ["Ge", "1g", 0.5, 0, 0.5], ["Te", "2m", 0.249, 0, 0.7311], ["Te", "2n", 0.2591, 0.5, 0.2758]], "relaxed_in": "r²SCAN+rVV10", "starting_structure": "a calculated one from the Alexandria database"}, "ground_state": {"method": "r²SCAN+rVV10", "program": "dft", "energy_above_hull_meV_per_atom": 65, "magnetic_order": "antiferromagnetic"}, "notes_on_the_results": {"notes": ["Every transition is moved up by 0.31 eV, which makes the least direct gap 0.76 eV, as in HSE06. The band gap in HSE06 is 0.72 eV, and without phonons nothing is absorbed between the two.", "The transition across r²SCAN+rVV10's least direct gap is forbidden or nearly so: its Kane energy 2|p|²/m is under 0.01 eV. The first transition at that point whose mean Kane energy is 1 eV or more lies 1.65 eV higher.", "The polarisations' onsets lie close together: their spread, from where one reaches 1 per μm to where all do, is 0.04 eV.", "Up to 8 eV, the mean ε₂, smoothed by 0.1 eV, has peaks of 2.7 at 1.0 eV, 14 at 3.0 eV and 14 at 4.0 eV.", "Light of 589 nm lies above the direct gap, so the index there is the real part of a complex one, which we haven't tested and which can change fast with the wavelength. The mean index rises by 0.3540 from 656 to 486 nm, for an Abbe number of 7.4, which doesn't count, since the crystal absorbs at or near those wavelengths.", "Sunlight (AM1.5G) offers 59.6 mA/cm² above the band gap of 0.72 eV, of which a film 500 nm thick on a mirror, with no reflection at its front, absorbs 51.8. With only the radiative loss of a perfect absorber with that gap, a film's efficiency would be 21.0%.", "The remaining notes are on the crystal's structure and ground state.", "In r²SCAN+rVV10, a gap as narrow as this crystal's is often half the real one, or less."]}, "run_times": {"this_property": ["HSE06 single point with band energies, 2 runs (16 atoms, 18 k-points, bands at 10 k-points, spin-polarised): 20 to 62 min each on 16 vCPUs (Intel Xeon).", "PBEsol+U single point, 2 runs (16 atoms, 6 k-points, spin-polarised): 18 s to 5.0 min each on 4 vCPUs (Intel Xeon).", "PBEsol+U search for the lowest filling of the orbitals (16 atoms, 6 k-points, spin-polarised, light settings): 3.9 min on 4 vCPUs (Intel Xeon).", "r²SCAN+rVV10 single point with independent-particle optics, 2 runs (16 atoms, 72 k-points, spin-polarised): 2.6 min (1 k-point for the optics, 46 empty bands) and 64 min (110 empty bands, k·p interpolation between the k-points) on 16 vCPUs (Intel Xeon).", "Together these used 40 vCPU-hours."]}}